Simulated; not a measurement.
{"formula": "Sn2(PO4)Cl", "space_group": "Ama2", "property": "Seebeck coefficient against doping and temperature", "of": {"carriers": "electrons"}, "method": {"name": "Boltzmann equation at a constant relaxation time, on HSE06's bands with spin–orbit coupling, as our own script fitted them to its levels and r²SCAN's", "program": "The DFT code and BoltzTraP2 26.3.1", "known_error": "In our only tests with gaps over 1 eV in r²SCAN, on three oxides and TiCoSb, whose gaps reach 2.2 eV, it fell short of all 14 measured coefficients, typically by a third. Our checks add no k-points between the lines that a note describes, so a value can occasionally be off by several times what they show, above all where many bands cross near an edge, as in a supercell."}, "notes": ["Each mass is that of one parabolic band with as many electrons and the same conductivity or Seebeck coefficient.", "The values without an axis are for grains of all orientations side by side.", "While one sign of carrier conducts, the coefficient depends on how the relaxation time changes with energy, and not on its length. The second set of values has scattering in proportion to the density of states, which in doped crystals missed measurements by more, nearly always falling short, and sometimes had the wrong sign.", "The highest power factor is sought among the dopings of 10¹⁷ to 10²¹ per cm³ that give the coefficient the carriers' own sign, and leave the Fermi level within 0.5 eV of the gap.", "Doping only moves the Fermi level in the static crystal's bands, which is crude at 10²¹ per cm³. Phonon drag and polarons are left out, and whether the crystal can be so doped or so heated isn't calculated.", "The remaining notes are on the crystal's structure and ground state.", "The gap in r²SCAN is typically 20 to 30% too narrow, by our tests."], "structure": {"cell": {"a": 13.34, "b": 8.904, "c": 4.81}, "sites": [["Sn", "8c", 0.111, 0.1964, 0], ["P", "4b", 0.25, 0.3658, 0.4838], ["O", "4b", 0.25, 0.0404, 0.977], ["O", "4b", 0.25, 0.3133, 0.1748], ["O", "8c", 0.1546, 0.3076, 0.6228], ["Cl", "4a", 0, 0, 0.5882]], "relaxed_in": "r²SCAN", "starting_structure": "a calculated one from the Materials Project"}, "values": {"net_doping_per_cm3": [1e+18, 1e+19, 1e+20, 1e+21], "seebeck_coefficient_microvolt_per_K": {"300 K": [-509, -314, -140, -44], "600 K": [-611, -413, -224, -81], "900 K": [-668, -471, -277, -108]}, "seebeck_coefficient_with_scattering_by_density_of_states_microvolt_per_K": {"300 K": [-450, -256, -91, -20], "600 K": [-542, -345, -158, -36], "900 K": [-598, -400, -208, -55]}, "seebeck_coefficient_by_axis_microvolt_per_K": {"a": {"300 K": [-508, -312, -137, -37], "600 K": [-602, -405, -215, -78], "900 K": [-662, -464, -270, -112]}, "b": {"300 K": [-509, -314, -141, -49], "600 K": [-616, -418, -230, -86], "900 K": [-675, -478, -284, -112]}, "c": {"300 K": [-510, -315, -141, -43], "600 K": [-611, -414, -225, -74], "900 K": [-665, -467, -273, -97]}}, "conductivity_over_relaxation_time_1e18_per_ohm_m_s": {"300 K": [0.046, 0.46, 4.5, 34], "600 K": [0.042, 0.42, 4.1, 33], "900 K": [0.038, 0.38, 3.7, 30]}, "conductivity_over_relaxation_time_by_axis_1e18_per_ohm_m_s": {"a": {"300 K": [0.041, 0.41, 4.0, 25], "600 K": [0.036, 0.36, 3.5, 24], "900 K": [0.031, 0.31, 3.0, 23]}, "b": {"300 K": [0.056, 0.56, 5.5, 47], "600 K": [0.053, 0.53, 5.2, 45], "900 K": [0.049, 0.48, 4.8, 41]}, "c": {"300 K": [0.04, 0.4, 4.0, 31], "600 K": [0.038, 0.38, 3.7, 29], "900 K": [0.033, 0.33, 3.3, 26]}}, "fermi_level_above_the_conduction_band_bottom_eV": {"300 K": [-0.09, -0.02, 0.06, 0.25], "600 K": [-0.23, -0.11, 0.02, 0.24], "900 K": [-0.41, -0.23, -0.04, 0.22]}, "conductivity_mass_in_electron_masses": {"300 K": [0.62, 0.62, 0.63, 0.82], "600 K": [0.67, 0.67, 0.69, 0.86], "900 K": [0.75, 0.75, 0.77, 0.94]}, "seebeck_mass_in_electron_masses": {"300 K": [1.1, 1.1, 1.2, 1.5], "600 K": [1.2, 1.2, 1.3, 1.4], "900 K": [1.3, 1.3, 1.3, 1.3]}, "highest_power_factor_over_relaxation_time_1e10_W_per_m_K2_s": {"300 K": 8.8, "600 K": 25, "900 K": 40}, "doping_at_that_power_factor_per_cm3": {"300 K": 1e+20, "600 K": 4e+20, "900 K": 5e+20}, "seebeck_coefficient_at_that_power_factor_microvolt_per_K": {"300 K": -123, "600 K": -132, "900 K": -157}, "gap_of_these_bands_eV": 3.48}, "ground_state": {"method": "r²SCAN", "program": "dft", "energy_above_hull_meV_per_atom": 0, "magnetic_order": "none"}, "notes_on_the_results": {"notes": ["The bands are r²SCAN's, corrected by a fit to HSE06's own levels at 36 k-points. Near the edges the fit misses a point that is left out of it by about 1 meV, on average.", "The bands have a gap of 3.48 eV, against a gap of 2.95 eV in r²SCAN with spin–orbit coupling.", "The sums count the calculated bands' states within 1.2 eV of the band edges, with BoltzTraP2's limit on the Fermi function's argument (fd._FD_XMAX) set to 60. For the second set, our script finds the mean squared velocity at each energy in bins of 0.005 meV, on up to eight randomly shifted k-meshes.", "BoltzTraP2 interpolated the bands from 392 k-points that symmetry leaves distinct, and misses further points near the edges by about 1 meV. The crystal's lattice planes lie up to 13.3 Å apart, so each k-point near a band edge was put on a line of 12 across the zone, at right angles to those planes. As a check, the sums were repeated with lines of half as many, and with a Fourier series that is smoother from one line to the next, each time with other random shifts. That changes the given tables of Seebeck coefficients and conductivities by 5% or less, with a coefficient's size taken as at least 86 μV/K and at most 500."]}, "run_times": {"this_property": ["r²SCAN+SOC single point with band energies, 5 runs (16 atoms, 30 k-points): from 10 s (bands at 6 k-points) to 40 s (bands at 66 k-points) on 16 vCPUs (AMD EPYC), summing to 2.1 min.", "Gaussian-process model of a hybrid's correction to the bands, 3 runs: 1 to 2 s each on 4 vCPUs (AMD EPYC), summing to 4 s.", "HSE06+SOC single point with band energies, 2 runs (16 atoms, 12 k-points, light settings): 2.2 min (bands at 12 k-points) and 2.6 min (bands at 18 k-points) on 16 vCPUs (AMD EPYC).", "r²SCAN+SOC single point with band energies, 3 runs (16 atoms, 30 k-points, bands at 77 k-points): 1.9 to 2.2 min each on 16 vCPUs (Intel Xeon), summing to 6.1 min.", "BoltzTraP2, band interpolation and Boltzmann transport, 3 runs (16 atoms, 18 bands): from 65 s to 69 s (both of those: 392 irreducible k-points) on 4 vCPUs (AMD EPYC), summing to 3.4 min.", "Together these used 3.7 vCPU-hours."]}}